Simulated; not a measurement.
{"formula": "Sr3CaSe4", "space_group": "Cmmm", "property": "Seebeck coefficient against doping and temperature", "of": {"carriers": "holes"}, "method": {"name": "Boltzmann equation at a constant relaxation time, on HSE06's bands with spin–orbit coupling, as our own script fitted them to its levels and r²SCAN's", "program": "The DFT code and BoltzTraP2 26.3.1", "known_error": "In our only tests with gaps over 1 eV in r²SCAN, on three oxides and TiCoSb, whose gaps reach 2.2 eV, it fell short of all 14 measured coefficients, typically by a third."}, "notes": ["BoltzTraP2 interpolated the bands from 216 k-points that symmetry leaves distinct, and misses further points near the edges by about 2 meV.", "Each mass is that of one parabolic band with as many holes and the same conductivity or Seebeck coefficient.", "The values without an axis are for grains of all orientations side by side.", "While one sign of carrier conducts, the coefficient depends on how the relaxation time changes with energy, and not on its length. The second set of values has scattering in proportion to the density of states, which in doped crystals missed measurements by more, nearly always falling short, and sometimes had the wrong sign.", "The highest power factor is sought among the dopings of 10¹⁷ to 10²¹ per cm³ that give the coefficient the carriers' own sign, and leave the Fermi level within 0.5 eV of the gap.", "Doping only moves the Fermi level in the static crystal's bands, which is crude at 10²¹ per cm³. Phonon drag and polarons are left out, and whether the crystal can be so doped or so heated isn't calculated.", "The remaining notes are on the crystal's structure and ground state.", "The gap in r²SCAN+rVV10 is typically 20 to 30% too narrow, by our tests."], "structure": {"cell": {"a": 8.717, "b": 12.323, "c": 4.357}, "sites": [["Sr", "2a", 0, 0, 0], ["Sr", "4f", 0.25, 0.25, 0.5], ["Ca", "2b", 0.5, 0, 0], ["Se", "4h", 0.2585, 0, 0.5], ["Se", "4i", 0, 0.2544, 0]], "relaxed_in": "r²SCAN+rVV10", "starting_structure": "a calculated one from the Alexandria database"}, "values": {"net_doping_per_cm3": [1e+18, 1e+19, 1e+20, 1e+21], "seebeck_coefficient_microvolt_per_K": {"300 K": [493, 297, 124, 36], "600 K": [587, 390, 202, 72], "900 K": [647, 449, 257, 105]}, "seebeck_coefficient_with_scattering_by_density_of_states_microvolt_per_K": {"300 K": [436, 243, 82, 8], "600 K": [527, 331, 146, 22], "900 K": [580, 383, 192, 40]}, "seebeck_coefficient_by_axis_microvolt_per_K": {"a": {"300 K": [492, 297, 124, 36], "600 K": [587, 390, 202, 72], "900 K": [646, 448, 256, 102]}, "b": {"300 K": [493, 298, 124, 36], "600 K": [587, 389, 202, 72], "900 K": [646, 448, 256, 103]}, "c": {"300 K": [493, 297, 124, 35], "600 K": [587, 390, 202, 73], "900 K": [648, 450, 258, 110]}}, "conductivity_over_relaxation_time_1e18_per_ohm_m_s": {"300 K": [0.041, 0.41, 3.9, 29], "600 K": [0.038, 0.38, 3.6, 28], "900 K": [0.034, 0.34, 3.3, 27]}, "conductivity_over_relaxation_time_by_axis_1e18_per_ohm_m_s": {"a": {"300 K": [0.042, 0.41, 3.9, 30], "600 K": [0.038, 0.38, 3.6, 29], "900 K": [0.034, 0.34, 3.3, 27]}, "b": {"300 K": [0.041, 0.41, 3.9, 29], "600 K": [0.038, 0.37, 3.6, 28], "900 K": [0.034, 0.34, 3.3, 27]}, "c": {"300 K": [0.041, 0.41, 3.9, 29], "600 K": [0.038, 0.38, 3.6, 28], "900 K": [0.034, 0.34, 3.3, 27]}}, "fermi_level_below_the_valence_band_top_eV": {"300 K": [-0.08, -0.02, 0.07, 0.3], "600 K": [-0.22, -0.1, 0.04, 0.29], "900 K": [-0.39, -0.21, -0.02, 0.26]}, "conductivity_mass_in_electron_masses": {"300 K": [0.68, 0.68, 0.72, 0.96], "600 K": [0.75, 0.75, 0.78, 0.99], "900 K": [0.82, 0.83, 0.85, 1.0]}, "seebeck_mass_in_electron_masses": {"300 K": [0.99, 1.0, 1.0, 1.2], "600 K": [1.0, 1.0, 1.1, 1.2], "900 K": [1.1, 1.1, 1.1, 1.3]}, "highest_power_factor_over_relaxation_time_1e10_W_per_m_K2_s": {"300 K": 6.1, "600 K": 16, "900 K": 30}, "doping_at_that_power_factor_per_cm3": {"300 K": 8e+19, "600 K": 3e+20, "900 K": 6e+20}, "seebeck_coefficient_at_that_power_factor_microvolt_per_K": {"300 K": 138, "600 K": 136, "900 K": 131}, "gap_of_these_bands_eV": 2.88}, "ground_state": {"method": "r²SCAN+rVV10", "program": "dft", "energy_above_hull_meV_per_atom": 12, "magnetic_order": "none"}, "notes_on_the_results": {"notes": ["The bands are r²SCAN's, corrected by a fit to HSE06's own levels at 44 k-points. Near the edges the fit misses a point that is left out of it by about 2 meV, on average.", "The bands have a gap of 2.88 eV, against a gap of 2.46 eV in r²SCAN with spin–orbit coupling.", "Within 0.3 eV of their top, the valence bands have maxima at Γ (one valley, shared by 2 bands)."]}, "run_times": {"this_property": ["r²SCAN single point, 2 runs (8 atoms): 7 s (54 k-points) and 12 s (180 k-points) on 4 vCPUs (AMD EPYC).", "r²SCAN single point with band energies, 2 runs (8 atoms, 54 k-points): 18 s (bands at 31 k-points) and 25 s (bands at 72 k-points) on 4 vCPUs (AMD EPYC).", "r²SCAN+SOC single point with band energies, 4 runs (8 atoms, 54 k-points): from 4 s (bands at 8 k-points) to 45 s (bands at 117 k-points) on 16 vCPUs, summing to 1.9 min.", "Gaussian-process model of a hybrid's correction to the bands, 3 runs: 1 to 2 s each on 4 vCPUs (AMD EPYC), summing to 4 s.", "HSE06+SOC single point with band energies, 2 runs (8 atoms, 16 k-points, light settings): 50 s (bands at 20 k-points) and 1.9 min (bands at 16 k-points) on 16 vCPUs.", "BoltzTraP2, band interpolation and Boltzmann transport (8 atoms, 8 bands, 216 irreducible k-points): 4 s on 4 vCPUs (AMD EPYC).", "BoltzTraP2, band interpolation and search for valleys (8 atoms, 8 bands, 216 irreducible k-points): 2 s on 4 vCPUs (AMD EPYC).", "Together these used 79 vCPU-minutes."]}}